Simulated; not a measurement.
{"formula": "ScAsS3", "space_group": "Pnma", "property": "band gap under pressure", "method": {"name": "r²SCAN+rVV10, from cells of slightly less and more volume with the shape and atoms relaxed, at 0 K", "program": "dft", "known_error": "In our tests of r²SCAN on nine mostly stiff crystals without moments, the gap's dE/d ln V was on average 1.0 eV from the measured one and its dE/dP 7 meV per GPa, though a soft crystal's error per GPa can be many times that."}, "notes": ["Its molecules, chains or layers are only weakly bound to one another, so the modulus, and any slope per GPa, is rough."], "caution": "Some of these results are doubtful; see the notes after them.", "structure": {"cell": {"a": 9.532, "b": 3.614, "c": 12.889}, "sites": [["Sc", "4c", 0.1503, 0.25, 0.0364], ["As", "4c", 0.0607, 0.25, 0.639], ["S", "4c", 0.1624, 0.25, 0.478], ["S", "4c", 0.304, 0.25, 0.2062], ["S", "4c", 0.4926, 0.25, 0.6183]], "relaxed_in": "r²SCAN+rVV10", "starting_structure": "a calculated one from the Alexandria database"}, "values": {"gap_slope_with_pressure_meV_per_GPa": null, "gap_slope_with_log_volume_eV": null, "least_direct_gap_slope_with_log_volume_eV": null, "hydrostatic_bulk_modulus_GPa": 24.8}, "ground_state": {"method": "r²SCAN+rVV10", "program": "dft", "energy_above_hull_meV_per_atom": 48, "band_gap_eV": 1.04, "magnetic_order": "none"}, "notes_on_the_results": {"notes": ["With 2% less and more volume (steps of 0.02 in ln V), and the shape and atoms relaxed, the pressure changes by +0.54 and −0.45 GPa, which is a bulk modulus of 24.8 GPa. Each 1% of volume changes a by 0.14%, b by 0.10% and c by 0.76%.", "The r²SCAN+rVV10 gap changes by +10 meV when squeezed and by −29 meV when stretched. Those make no single slope. The squeezed side alone gives a dE/d ln V of −0.51 eV and the stretched side −1.47, and neither counts as a result.", "The least direct gap changes by +14 meV when squeezed and by −69 meV when stretched. Those make no single slope. The squeezed side alone gives a dE/d ln V of −0.71 eV and the stretched side −3.43, and neither counts as a result.", "The remaining notes are on the crystal's structure and ground state.", "At its size, the gap in r²SCAN+rVV10 is typically 20 to 40% too narrow, by our tests, and can be under half the real one."]}, "run_times": {"this_property": ["r²SCAN+rVV10 relaxation in a fixed cell, 6 runs (20 atoms, 84 k-points): from 14 s (1 step) to 38 s (6 steps) on 16 vCPUs (AMD EPYC), summing to 2.7 min.", "r²SCAN+rVV10 single point with band energies, 3 runs (20 atoms, 20 k-points, bands at 30 k-points): 9 to 10 s each on 16 vCPUs (AMD EPYC), summing to 28 s.", "Together these used 50 vCPU-minutes."]}}